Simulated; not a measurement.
{"formula": "Pd6AuSn", "space_group": "P4/mmm", "property": "Mössbauer parameters", "of": {"nucleus": "197Au"}, "method": {"name": "r²SCAN", "program": "dft", "known_error": "Those of linear gold(I) were 11 to 38% too small, and those of square-planar gold(III) up to 1.9 mm/s off, most of all where the measured one is near zero."}, "notes": ["Spin–orbit coupling is left out, which can move the gradients at and beside Au and Sn. In our tests it moved some heavy elements' by next to nothing, and Bi's in Bi₂Se₃ by over half."], "caution": "The crystal's structure or ground state is in some doubt; see the notes after the results.", "values": {"sites": {"Au": {"isomer_shift_mm_per_s": null, "quadrupole_splitting_mm_per_s": 0.25, "Vzz_1e21_V_per_m2": 2.4, "asymmetry": 0, "Vzz_axis": "along c"}}}, "structure": {"cell": {"a": 4.046, "c": 7.705}, "sites": [["Pd", "1a", 0, 0, 0], ["Pd", "1b", 0, 0, 0.5], ["Pd", "4i", 0, 0.5, 0.2526], ["Au", "1c", 0.5, 0.5, 0], ["Sn", "1d", 0.5, 0.5, 0.5]], "relaxed_in": "r²SCAN", "starting_structure": "a calculated one from the Alexandria database"}, "ground_state": {"method": "r²SCAN", "program": "dft", "energy_above_hull_meV_per_atom": 18, "magnetic_order": "none"}, "notes_on_the_results": {"notes": ["The parameters are for atoms at rest. Velocities are for the γ ray of 77.3 keV. The splitting has the sign of eQVzz, for the ground level's tabulated quadrupole moment Q of +547 mb (Stone, IAEA, INDC(NDS)-0833, 2021).", "At Au the isomer shift comes out as +1.29 mm/s.", "By Löwdin's projections in the DFT code, Au's d orbitals hold 9.69 electrons, and dxy + dx²−y² − (dxz + dyz)/2 − dz² is 0.00, with z along the axis of Vzz. These counts move charge from anions to cations, so they compare only between sites with like neighbours, and to about 0.03 electron. A positive imbalance makes Vzz more positive, but uneven p orbitals, which aren't counted, often outweigh it.", "The isomer shift is against a source in Pt, from the density at the nucleus by a straight line that is fitted to the measured shifts of 12 sites. It misses those by nearly a fifth of their range, so the shift isn't given as a value.", "The remaining notes are on the crystal's structure and ground state.", "Another structure of this formula, one built by analogy with a form of Pd₆AuCd, in space group C2/m, lies 18 meV per atom below the crystal."]}, "run_times": {"this_property": ["r²SCAN single point with electric field gradients (8 atoms, 3,150 k-points): 28 s on 4 vCPUs (AMD EPYC).", "r²SCAN single point with electric field gradients on a coarser k-mesh as a check (8 atoms, 1,452 k-points): 51 s on 4 vCPUs (Intel Xeon).", "r²SCAN single point (8 atoms, 720 k-points): 23 s on 4 vCPUs (AMD EPYC).", "Together these used 6.8 vCPU-minutes."]}}